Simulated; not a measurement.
{"series": "Capture at the levels of C_Si–O_i in β-Si₃N₄", "what_changes": "the charge", "about": "These values are gathered from the members' own records, and the series may have further members that aren't given here. A pair of members is compared in the methods that have both. The methods disagree on it if two put it in opposite orders, each by more than any stated margin, and it's otherwise too close to tell if one is within that margin. Signs are counted likewise. A percentage is null where the mean size is within the margin. Agreement between methods doesn't show that they're right.", "quantities": [{"quantity": "the level above the valence band, in eV", "methods_and_checks": ["DFT, in supercells of 120 to 224 sites, with the screened hybrid HSE06, r²SCAN with 1/ε∞ of exact exchange (DD-r²SCAN), the middle-range hybrid HISS and plain r²SCAN. Each has its own band edges and its own curves, along the line between the two charges' minima. A small v is a vacancy. HSE06's levels passed their lab check, missing 55 measured ones, mostly in Si, Ge and GaN, by 0.13 eV on average (10% of the gap), while HISS's and r²SCAN's failed it. HSE06's differences within a host missed by 0.14 eV, nearly their own mean size, its only three in oxides were about 0.4 eV too shallow, and no gate oxide or silicon nitride was checked."], "members": [{"member": "(0/-1)", "note": "-1 is never the stable charge. Its own record has further notes. The search for starts, in HSE06 or r²SCAN, met a state well under its own lowest C_Si–O_i(0), at this charge or another, in which the host had rearranged further or another defect had formed. That state wasn't taken as a start.", "HSE06": 3.18, "DD-r²SCAN": 3.6, "r²SCAN": 2.53}, {"member": "(-1/-2)", "note": "-1 is never the stable charge. Its own record has further notes. In C_Si–O_i(-1), C has left its site. In C_Si–O_i(-2), C has left its site.", "HSE06": 2.18, "DD-r²SCAN": 2.82, "HISS": 2.74, "r²SCAN": 1.63}, {"member": "(-2/-3)", "note": "-3 is never the stable charge. Its own record has further notes. In C_Si–O_i(-2), C has left its site. In C_Si–O_i(-3), C has left its site.", "HSE06": 5.58, "DD-r²SCAN": 6.14, "HISS": 6.18, "r²SCAN": 4.88}], "agreement": {"margin": 0.03, "all methods": {"on_each_member's_sign": {"disagree": 0}, "on_each_pair's_order": {"disagree": 0}}, "DD-r²SCAN against HSE06": {"on_each_member's_sign": {"disagree": 0}, "on_each_pair's_order": {"disagree": 0}, "mean_difference": 0.54, "mean_absolute_difference_as_percent_of_the_mean_size": 14.8, "mean_absolute_difference_in_changes_between_members_as_percent_of_their_mean_size": 6.5}, "r²SCAN against HSE06": {"on_each_member's_sign": {"disagree": 0}, "on_each_pair's_order": {"disagree": 0}, "mean_difference": -0.633, "mean_absolute_difference_as_percent_of_the_mean_size": 17.4, "mean_absolute_difference_in_changes_between_members_as_percent_of_their_mean_size": 4.4}, "HISS against HSE06": {"on_each_member's_sign": {"disagree": 0}, "on_each_pair's_order": {"disagree": 0}, "mean_difference": 0.58, "mean_absolute_difference_as_percent_of_the_mean_size": 14.9, "mean_absolute_difference_in_changes_between_members_as_percent_of_their_mean_size": 1.2}}}, {"quantity": "the mean of the two charges' relaxation energies, in eV", "methods_and_checks": ["DFT, in supercells of 120 to 224 sites, with the screened hybrid HSE06, r²SCAN with 1/ε∞ of exact exchange (DD-r²SCAN), the middle-range hybrid HISS and plain r²SCAN. Each has its own band edges and its own curves, along the line between the two charges' minima. A small v is a vacancy. These missed their lab check: 20 in HSE06, mostly in GaN, were too large by 0.17 eV on average (53% of their mean), as an offset and not a factor, though changes within a host were good to 28%."], "members": [{"member": "(0/-1)", "note": "-1 is never the stable charge. Its own record has further notes.", "HSE06": 0.92, "DD-r²SCAN": 0.99, "r²SCAN": 0.89}, {"member": "(-1/-2)", "note": "-1 is never the stable charge. Its own record has further notes. In C_Si–O_i(-1), C has left its site. In C_Si–O_i(-2), C has left its site.", "HSE06": 0.88, "DD-r²SCAN": 0.96, "r²SCAN": 0.76}, {"member": "(-2/-3)", "note": "-3 is never the stable charge. Its own record has further notes. In C_Si–O_i(-2), C has left its site. In C_Si–O_i(-3), C has left its site.", "HSE06": 1.3, "DD-r²SCAN": 1.4, "HISS": 1.39, "r²SCAN": 1.25}]}, {"quantity": "the classical barrier to capturing an electron, in eV, where the level is in the gap and the curves give one under 2.5", "methods_and_checks": ["DFT, in supercells of 120 to 224 sites, with the screened hybrid HSE06, r²SCAN with 1/ε∞ of exact exchange (DD-r²SCAN), the middle-range hybrid HISS and plain r²SCAN. Each has its own band edges and its own curves, along the line between the two charges' minima. A small v is a vacancy. These missed their lab check: half of 16 in HSE06 were 0.12 to 2.3 eV where the measured activation energy is under 0.09, so a high one doesn't show that the real capture is slow."], "members": [{"member": "(0/-1)", "note": "-1 is never the stable charge. Its own record has further notes."}, {"member": "(-1/-2)", "note": "-1 is never the stable charge. Its own record has further notes. In C_Si–O_i(-1), C has left its site. In C_Si–O_i(-2), C has left its site."}, {"member": "(-2/-3)", "note": "-3 is never the stable charge. Its own record has further notes. In C_Si–O_i(-2), C has left its site. In C_Si–O_i(-3), C has left its site.", "DD-r²SCAN": 0.02}]}, {"quantity": "the classical barrier to capturing a hole, in eV, where the level is in the gap and the curves give one under 2.5", "methods_and_checks": ["DFT, in supercells of 120 to 224 sites, with the screened hybrid HSE06, r²SCAN with 1/ε∞ of exact exchange (DD-r²SCAN), the middle-range hybrid HISS and plain r²SCAN. Each has its own band edges and its own curves, along the line between the two charges' minima. A small v is a vacancy. These missed their lab check: half of 16 in HSE06 were 0.12 to 2.3 eV where the measured activation energy is under 0.09, so a high one doesn't show that the real capture is slow."], "members": [{"member": "(0/-1)", "note": "-1 is never the stable charge. Its own record has further notes."}, {"member": "(-1/-2)", "note": "-1 is never the stable charge. Its own record has further notes. In C_Si–O_i(-1), C has left its site. In C_Si–O_i(-2), C has left its site. HSE06's, DD-r²SCAN's, HISS's and r²SCAN's rest on an extended curve."}, {"member": "(-2/-3)", "note": "-3 is never the stable charge. Its own record has further notes. In C_Si–O_i(-2), C has left its site. In C_Si–O_i(-3), C has left its site. HSE06's is over 2.5. r²SCAN's rests on an extended curve."}]}]}